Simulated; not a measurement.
{"formula": "Na2NiOsO6", "space_group": "P2_1/c", "property": "refractive index and optical absorption", "method": {"name": "r²SCAN+U by independent particles, moved to HSE06's gap, without excitons, local fields, phonons or spin–orbit coupling", "program": "dft", "known_error": "We have no test on magnets, and in our tests on 54 other crystals with direct gaps over 1.2 eV, it missed the refractive index measured below the gap by 3% on average."}, "notes": ["In a magnet one shift for all transitions is crude, and those within an ion's own shell, which colour many such crystals, are missing. If p, d or f levels of Os form a band edge, spin–orbit coupling mixes them, which can brighten a weak or forbidden transition, though not one that parity forbids, and can shrink the spread between polarisations.", "Spin–orbit coupling, which is left out, narrows the band gap by an estimated 0.13 eV, and may move the onsets by as much.", "The onsets share the error of HSE06's gap. In our tests on 44 magnetic insulators of 3d metals, HSE06 missed the measured gap, mostly an edge of absorption, by 0.7 eV on average, and was usually too wide.", "The remaining notes are on the crystal's structure and ground state.", "In our tests on oxides of divalent Mn or Ni, the gap in r²SCAN with a U was mostly too narrow, by up to 1.8 eV.", "With spin–orbit coupling a gap in r²SCAN+U is usually too narrow, so it needn't be nearer the real one than the gap without.", "r²SCAN+U can choose the wrong magnetic order, or give one to a crystal that really has none."], "caution": "Some of these results are doubtful; see the notes after them.", "structure": {"cell": {"a": 5.304, "b": 5.389, "c": 9.231, "beta": 125.03}, "sites": [["Na", "4e", 0.2405, 0.0409, 0.7493], ["Ni", "2a", 0, 0, 0], ["Os", "2d", 0.5, 0, 0.5], ["O", "4e", 0.1817, 0.1962, 0.4621], ["O", "4e", 0.2671, 0.72, 0.46], ["O", "4e", 0.3385, 0.0163, 0.2621]], "relaxed_in": "r²SCAN+U (U = 2.4 eV on Ni)", "starting_structure": "a calculated one from the Open Quantum Materials Database"}, "values": {"refractive_index_at_long_wavelengths": 2.81, "electronic_permittivity": 7.91, "refractive_index_at_589_nm": 3.59, "refractive_index_at_589_nm_by_polarisation": {"at 54° from a": 3.55, "at 19° from c": 3.6, "along b": 3.62}, "birefringence_at_long_wavelengths": 0.029, "birefringence_at_589_nm": 0.063, "abbe_number": null, "onset_of_direct_absorption_at_1_per_μm_eV": 2.15, "onset_above_band_gap_eV": 0.15, "onset_of_direct_absorption_at_10_per_μm_eV": 2.29, "direct_absorption_at_589_nm_per_μm": 0.29, "efficiency_of_an_ideal_solar_cell_0.5_μm_thick_by_direct_absorption_percent": 18.3}, "ground_state": {"method": "r²SCAN+U", "program": "dft", "energy_above_hull_meV_per_atom": 8, "magnetic_order": "antiferromagnetic"}, "notes_on_the_results": {"notes": ["Every transition is moved up by 0.75 eV, which makes the least direct gap 2.05 eV, as in HSE06. The band gap in HSE06 is 2.00 eV, and without phonons nothing is absorbed between the two.", "The transition across r²SCAN+U's least direct gap is forbidden or nearly so: its Kane energy 2|p|²/m is under 0.01 eV. The first transition at that point whose mean Kane energy is 1 eV or more lies 0.80 eV higher.", "Some polarisation reaches 1 per μm at 2.12 eV, and at 2.21 eV all of them do, a spread of 0.09 eV. The first polarisation lies at 24° from a and the last at 61° from c, 88° apart.", "Up to 9 eV, the mean ε₂, smoothed by 0.1 eV, has peaks of 21 at 3.2 eV and 3.4 at 5.6 eV.", "Light of 589 nm lies above the direct gap, so the index there is the real part of a complex one, which we haven't tested and which can change fast with the wavelength. The mean index rises by 0.6150 from 656 to 486 nm, for an Abbe number of 4.2, which doesn't count, since the crystal absorbs at or near those wavelengths.", "Sunlight (AM1.5G) offers 14.6 mA/cm² above the band gap of 2.00 eV, of which a film 500 nm thick on a mirror, with no reflection at its front, absorbs 11.8 by direct transitions. With only the radiative loss of a perfect absorber with that gap, a film's efficiency would be 18.3%.", "The remaining notes are on the crystal's structure and ground state.", "The ground state's band edges weren't searched for again with spin–orbit coupling, so its gap with that may be too wide."]}, "run_times": {"this_property": ["HSE06 single point with band energies (40 atoms, 16 k-points, bands at 2 k-points, spin-polarised): 2.8 min on 16 vCPUs (Intel Xeon).", "r²SCAN+U single point with independent-particle optics (40 atoms, 96 k-points, 24-point k-mesh for the optics, 318 bands, k·p interpolation between the k-points, spin-polarised): 4.4 min on 16 vCPUs (Intel Xeon).", "r²SCAN+U single point with independent-particle optics (40 atoms, 96 k-points, 1 k-point for the optics, 89 empty bands, spin-polarised): 3.2 min on 16 vCPUs (Intel Xeon).", "Together these used 2.8 vCPU-hours."]}}